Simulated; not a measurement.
{"formula": "Sc14MgZr", "space_group": "Amm2", "property": "orbital make-up of the electronic states", "method": {"name": "r²SCAN, with Löwdin's projections of the states", "program": "our DFT code", "known_error": "In our tests on 61 crystals, our DFT code and VASP agreed within 0.05 eV on a centre and 1 point on a share nine times in ten, but another choice of orbitals often changes a share by 10 to 60% of itself, and typically moves a centre by 0.1 eV, or by 0.3 for an early metal's d and 0.7 for a metal's p."}, "notes": ["Our DFT code projects the states on free atoms' orbitals, made orthogonal by Löwdin's method, and our own script averages over energy, so counts and shares are approximate.", "A shell's centre is the mean energy of the middle 80% of its filled states, over all its element's atoms, and its marks are the means around their 10% and 90% points. Its count includes its share of the bonds, so a formally empty shell has one too.", "Energies are from the Fermi level, and states are counted down to −17 eV. A shell may have gaps between its marks, so its centre is a mean and needn't be a level. Weight in a distant band can pull a mark far out, and the centre too.", "Densities of states are of both spins, and are converged to about 5%, except beside narrow peaks and in dips. Those at the Fermi level are averaged over about 0.1 eV, so beside a steep edge they take in its tail.", "The rest of the states lies in shells that aren't named, such as most elements' outer s, or in no orbital, as between the atoms. Most metals' empty p shells aren't projected on, so their neighbours' counts and shares take in part of that weight.", "The d shell of Sc is wide enough to take in part of the neighbours' states, so its weight in the filled states and at the Fermi level can be too high."], "caution": "The crystal's structure or ground state is in some doubt; see the notes after the results.", "structure": {"cell": {"a": 10.043, "b": 7.779, "c": 10.075}, "sites": [["Sc", "2a", 0, 0, 0], ["Sc", "2a", 0, 0, 0.4481], ["Sc", "4c", 0.2305, 0, 0.2202], ["Sc", "4c", 0.2763, 0, 0.6589], ["Sc", "4d", 0, 0.2036, 0.7207], ["Sc", "4e", 0.5, 0.2101, 0.1654], ["Sc", "8f", 0.2525, 0.2183, 0.9406], ["Mg", "2b", 0.5, 0, 0.8936], ["Zr", "2b", 0.5, 0, 0.4309]], "relaxed_in": "r²SCAN", "starting_structure": "a calculated one from the Alexandria database"}, "values": {"filled_shells": {"Sc 3d": {"electrons_per_atom": 1.9, "centre_eV": -0.87, "lower_mark_eV": -2.0, "upper_mark_eV": -0.2}, "Zr 4d": {"electrons_per_atom": 3.3, "centre_eV": -0.95, "lower_mark_eV": -2.1, "upper_mark_eV": -0.3}}, "states_at_the_fermi_level_per_eV_per_atom": 0.89, "mean_states_per_eV_per_atom_in_ranges_from_the_fermi_level": {"−1.5 to 0 eV": 1.19, "−0.3 to 0 eV": 1.08, "0 to 0.3 eV": 1.21, "0 to 1.5 eV": 1.5}, "shares_at_the_fermi_level_percent": {"Sc 3d": 76, "Zr 4d": 8, "the rest": 16}, "states_at_the_fermi_level_per_eV_per_atom_of_its_element": {"Sc 3d": 0.77, "Zr 4d": 1.14}}, "ground_state": {"method": "r²SCAN", "program": "our DFT code", "energy_above_hull_meV_per_atom": 67, "magnetic_order": "ferrimagnetic", "kind_of_order_is_decided_in_this_method": false}, "notes_on_the_results": {"notes": ["Within 1.5 eV of the Fermi level the density of states, per eV and atom and averaged over about 0.1 eV, is highest (1.86) at −0.45 eV. It stays above half of that from −1.03 to −0.08 eV. Within 1.5 eV of the Fermi level it is lowest (0.81) at −1.20 eV.", "The remaining notes are on the crystal's structure and ground state.", "The magnetic order is undecided, since the lowest states are too close to rank with confidence. DFT often gives a metal weak moments that the real one lacks, so this one's may not be real."]}, "run_times": {"this_property": ["Our DFT code, r²SCAN single point with density of states (16 atoms, 144 k-points, 847-point k-mesh for the density of states, spin-polarised): 2.5 min on 16 vCPUs (AMD EPYC)."]}}